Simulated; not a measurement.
{"material": "amorphous Ge₁₆As₉Si₇Se₆₈", "nominal_atomic_percent": {"As": 9.0, "Ge": 16.0, "Se": 68.0, "Si": 7.0}, "how_its_cells_were_made": "A learned potential (a NEP) cooled 6 melts of about 100 atoms (starting temperature 1200 K) at 0.7 K/ps, under 0.3 GPa, and another, PET-MAD, annealed them. VASP, in r²SCAN+rVV10 without spin, then relaxed each glass's atoms and volume at 0 K. The melts were cooled under a load, which was chosen to bring six trial glasses near their measured densities. So fast a quench leaves more disorder than a real glass has, and the composition may really crystallise or unmix.", "cell": "Number 6 of 6. One cell's values scatter about the glass's.", "atoms_in_the_cell": {"As": 10, "Ge": 16, "Se": 69, "Si": 7}, "structure": {"method": "A learned potential's quench, last relaxed in r²SCAN+rVV10 by our DFT code.", "cubic_cell_side_angstrom": 14.635, "positions_angstrom": {"As": [[8.33, 1.54, 13.46], [1.4, 13.87, 12.55], [9.47, 5.64, 8.41], [0.37, 2.62, 2.63], [2.4, 4.27, 13.44], [2.43, 2.16, 10.71], [7.03, 4.19, 1.16], [7.71, 13.94, 10.72], [10.06, 11.35, 2.24], [6.34, 8.7, 4.51]], "Ge": [[0.02, 11.63, 7.31], [3.64, 8.16, 14.27], [11.56, 2.31, 4.05], [0.28, 9.05, 0.79], [0.68, 14.47, 8.06], [7.43, 5.72, 5.64], [11.13, 8.35, 0.12], [10.74, 14.36, 2.61], [11.69, 3.15, 9.32], [2.57, 11.52, 14.37], [1.56, 5.93, 1.82], [3.86, 0.26, 6.38], [3.73, 1.04, 3.01], [11.17, 6.2, 11.53], [10.33, 9.57, 10.55], [11.65, 9.67, 7.26]], "Se": [[0.42, 4.99, 14.62], [13.82, 13.65, 6.41], [4.6, 3.2, 11.28], [1.46, 0.58, 3.41], [12.47, 7.52, 6.7], [10.57, 4.27, 4.91], [13.77, 2.87, 4.7], [1.85, 5.61, 11.47], [6.72, 12.53, 5.55], [6.08, 11.03, 8.94], [5.3, 0.06, 8.24], [8.95, 5.98, 10.73], [12.17, 12.54, 2.14], [13.14, 10.66, 8.85], [5.4, 6.43, 4.66], [8.55, 1.55, 11.05], [3.06, 14.47, 10.88], [2.85, 13.85, 14.48], [2.05, 4.2, 3.37], [14.19, 0.55, 10.07], [7.57, 3.83, 13.45], [12.31, 4.12, 11.42], [5.17, 6.6, 13.29], [4.87, 1.85, 4.93], [6.25, 0.25, 13.49], [4.54, 10.07, 7.41], [8.67, 8.78, 12.1], [4.62, 10.3, 14.35], [9.09, 7.35, 5.13], [12.93, 9.85, 14.38], [11.06, 8.06, 2.48], [1.74, 12.44, 8.71], [4.13, 2.44, 1.14], [9.54, 3.22, 8.39], [0.91, 7.92, 8.94], [11.17, 6.16, 13.89], [0.39, 4.03, 8.7], [8.75, 13.49, 8.59], [8.29, 3.57, 5.06], [11.51, 1.79, 1.72], [5.08, 13.83, 2.29], [3.69, 5.3, 8.2], [0.58, 10.01, 5.66], [10.97, 11.84, 11.11], [9.12, 5.23, 1.8], [1.08, 6.37, 5.8], [4.37, 9.99, 3.83], [7.12, 5.88, 7.97], [3.73, 6.9, 1.67], [11.91, 10.91, 5.22], [5.32, 6.93, 10.96], [1.21, 2.29, 12.82], [9.08, 12.6, 12.25], [2.09, 1.56, 7.24], [9.35, 9.82, 14.1], [1.32, 10.96, 1.69], [14.58, 7.51, 2.57], [7.63, 1.95, 1.96], [7.22, 8.64, 2.23], [1.41, 8.3, 13.47], [11.94, 0.79, 9.48], [9.66, 11.39, 4.67], [1.43, 11.44, 12.31], [12.95, 4.13, 7.58], [3.04, 12.94, 5.24], [10.55, 0.35, 4.89], [9.51, 9.47, 8.27], [8.78, 13.37, 1.74], [12.26, 8.12, 10.66]], "Si": [[3.86, 5.22, 10.49], [4.72, 11.42, 5.57], [8.94, 7.25, 2.82], [0.03, 8.11, 6.83], [5.84, 0.9, 0.98], [6.68, 12.93, 7.79], [1.49, 5.91, 7.99]]}}, "density": {"method": "The volume that VASP's r²SCAN+rVV10 gave after the learned potential's quench.", "known_error": "It was about 4% under the measured density in 32 chalcogenide glasses and films.", "g_per_cm3": 4.0}, "thermal_conductivity": {"method": "Calculated by the harmonic theory of Allen and Feldman, in r²SCAN+rVV10 without spin, by our plane-wave PAW DFT code. That relaxed the cell's atoms again at its volume, to 0.003 eV/Å, and found its force constants by perturbation theory, at 300 eV and Γ. They were interpolated to 4×4×4 wavevectors, with the long-ranged forces of the Born charges. A mode's diffusivity sums its couplings to the others by the heat flux, and we gave that sum's delta function a Gaussian's standard deviation of 0.41 meV, which is four spacings of the lower half of the modes. The modes have Bose–Einstein statistics, and the structure is frozen at every temperature. Anharmonicity, the long free paths of sound waves, any electrons' heat and a film's interfaces are left out.", "known_error": "It usually reads low, and it failed its check on changes. For about 35 chalcogenide glasses and films at room temperature, it gave a median of about 0.75 of the measured value, and 0.6 to 1.15 for eight in ten. Most bulk selenides read about 0.7, as did Ge₂Sb₂Te₅, the best-measured film, while one laboratory's films and two Te-rich glasses mostly read high. It followed the changes among bulk Ge–Ga–Se glasses, but among like tellurides it did worse than assuming none. Other temperatures are unchecked, and many such glasses soften or crystallise below 600 K.", "at_300_k_w_per_m_k": 0.144, "along_x_y_and_z_at_300_k_w_per_m_k": [0.112, 0.179, 0.141], "by_temperature_w_per_m_k": {"100 K": 0.129, "150 K": 0.138, "200 K": 0.141, "250 K": 0.143, "300 K": 0.144, "400 K": 0.145, "500 K": 0.146, "600 K": 0.146}}, "dielectric_response": {"method": "Perturbation theory in r²SCAN+rVV10 by our DFT code, on one shifted k-point, with the ions' part from the harmonic modes at Γ. One soft mode can dominate that part in a cell.", "known_error": "These weren't checked against measurements, and defect levels in a quenched cell's gap can inflate them. In 99 chalcogenide cells the electronic constant was a median 6% above that of a method in VASP, and the static one 9%.", "electronic_dielectric_constant": 6.11, "static_dielectric_constant": 7.85, "mean_born_charges_e": {"As": 1.66, "Ge": 2.37, "Se": -1.03, "Si": 2.33}}, "run_times": ["r²SCAN+rVV10 relaxation, perturbation theory with a field and Allen–Feldman sums in our DFT code (102 atoms): 1,121 s on 16 vCPUs (AMD EPYC)."]}